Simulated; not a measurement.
{"formula": "Li5TaO5", "space_group": "C2/c", "property": "Seebeck coefficient against doping and temperature", "of": {"carriers": "holes"}, "method": {"name": "Boltzmann equation at a constant relaxation time, on HSE06's bands with spin–orbit coupling, as our own script fitted them to its levels and r²SCAN's", "program": "The DFT code and BoltzTraP2 26.3.1", "known_error": "In our only tests with gaps over 1 eV in r²SCAN, on three oxides and TiCoSb, whose gaps reach 2.2 eV, it fell short of all 14 measured coefficients, typically by a third. Our checks add no k-points between the lines that a note describes, so a value can occasionally be off by several times what they show, above all where many bands cross near an edge, as in a supercell."}, "notes": ["Each mass is that of one parabolic band with as many holes and the same conductivity or Seebeck coefficient.", "While one sign of carrier conducts, the coefficient depends on how the relaxation time changes with energy, and not on its length. The second set of values has scattering in proportion to the density of states, which in doped crystals missed measurements by more, nearly always falling short, and sometimes had the wrong sign.", "Doping only moves the Fermi level in the static crystal's bands, which is crude at 10²¹ per cm³. Phonon drag and polarons are left out, and whether the crystal can be so doped or so heated isn't calculated.", "The remaining notes are on the crystal's structure and ground state.", "In a wide-gap oxide of Ti, V, Nb, Ta, Mo or W, the gap in r²SCAN is typically 0 to 15% below the measured edge of absorption, by our tests."], "caution": "Some of these results are doubtful; see the notes after them.", "values": {"net_doping_per_cm3": [1e+18, 1e+19, 1e+20, 1e+21], "seebeck_coefficient_microvolt_per_K": {"300 K": [770, 571, 373, 177], "600 K": [829, 630, 432, 234], "900 K": [860, 662, 463, 265]}, "seebeck_coefficient_with_scattering_by_density_of_states_microvolt_per_K": {"300 K": [748, 550, 352, 162], "600 K": [810, 611, 413, 215], "900 K": [840, 642, 444, 245]}, "seebeck_coefficient_by_axis_microvolt_per_K": {"best conducting": {"300 K": [776, 578, 380, 184], "600 K": [831, 632, 434, 235], "900 K": [858, 659, 461, 262]}, "second": {"300 K": [742, 544, 345, 146], "600 K": [815, 616, 418, 224], "900 K": [866, 667, 469, 274]}, "third": {"300 K": [751, 552, 355, 169], "600 K": [853, 655, 457, 266], "900 K": [910, 711, 513, 318]}}, "conductivity_over_relaxation_time_1e18_per_ohm_m_s": {"300 K": [0.008, 0.08, 0.8, 7.7], "600 K": [0.0067, 0.067, 0.67, 6.4], "900 K": [0.0056, 0.056, 0.55, 5.4]}, "conductivity_over_relaxation_time_by_axis_1e18_per_ohm_m_s": {"best conducting": {"300 K": [0.019, 0.19, 1.9, 19], "600 K": [0.017, 0.17, 1.7, 16], "900 K": [0.014, 0.14, 1.4, 13]}, "second": {"300 K": [0.0043, 0.043, 0.43, 3.8], "600 K": [0.003, 0.03, 0.3, 2.8], "900 K": [0.0024, 0.024, 0.24, 2.3]}, "third": {"300 K": [0.00057, 0.0057, 0.056, 0.5], "600 K": [0.00048, 0.0048, 0.048, 0.46], "900 K": [0.00047, 0.0047, 0.047, 0.47]}}, "fermi_level_below_the_valence_band_top_eV": {"300 K": [-0.17, -0.11, -0.05, 0.02], "600 K": [-0.4, -0.28, -0.16, -0.03], "900 K": [-0.64, -0.46, -0.28, -0.09]}, "conductivity_mass_in_electron_masses": {"300 K": [3.5, 3.5, 3.5, 3.7], "600 K": [4.2, 4.2, 4.2, 4.4], "900 K": [5.1, 5.1, 5.1, 5.3]}, "seebeck_mass_in_electron_masses": {"300 K": [8.5, 8.5, 8.4, 7.9], "600 K": [6.7, 6.7, 6.7, 6.4], "900 K": [5.7, 5.7, 5.7, 5.5]}, "highest_power_factor_over_relaxation_time_1e10_W_per_m_K2_s": {"300 K": 24, "600 K": 35, "900 K": 38}, "doping_at_that_power_factor_per_cm3": {"300 K": 1e+21, "600 K": 1e+21, "900 K": 1e+21}, "seebeck_coefficient_at_that_power_factor_microvolt_per_K": {"300 K": 177, "600 K": 234, "900 K": 265}, "gap_of_these_bands_eV": 5.5}, "structure": {"cell": {"a": 5.664, "b": 9.209, "c": 8.971, "beta": 104.5}, "sites": [["Li", "4e", 0, 0.1703, 0.25], ["Li", "8f", 0.1243, 0.3256, 0.0601], ["Li", "8f", 0.1583, 0.1148, 0.5415], ["Ta", "4e", 0, 0.5875, 0.25], ["O", "4e", 0, 0.3855, 0.25], ["O", "8f", 0.1586, 0.3312, 0.6061], ["O", "8f", 0.1871, 0.1127, 0.0883]], "relaxed_in": "r²SCAN", "starting_structure": "a calculated one from the Materials Project"}, "ground_state": {"method": "r²SCAN", "program": "dft", "energy_above_hull_meV_per_atom": 42, "magnetic_order": "none"}, "notes_on_the_results": {"notes": ["The bands are r²SCAN's, corrected by a fit to HSE06's own levels at 38 k-points. Near the edges the fit misses a point that is left out of it by about 3 meV, on average.", "The bands have a gap of 5.50 eV, against a gap of 4.42 eV in r²SCAN with spin–orbit coupling.", "Within 0.3 eV of their top, the valence bands have maxima at the zone-boundary point k = (0, 1, 0.5) (one valley, shared by 2 bands), at the zone-boundary point k = (0, 1, 0) (one valley, 0.10 eV lower) and at the zone-boundary point k = (0, 1, 0) (one valley, 0.15 eV lower). Here k is in the reciprocal axes of the conventional cell. Valleys with a barrier of under 15 meV between them count as one. Where two bands cross, the interpolation can make the crossing look like a valley.", "The sums count the calculated bands' states within 1.2 eV of the band edges, with BoltzTraP2's limit on the Fermi function's argument (fd._FD_XMAX) set to 60. For the second set, our script finds the mean squared velocity at each energy in bins of 0.005 meV, on up to eight randomly shifted k-meshes.", "BoltzTraP2 interpolated the bands from 545 k-points that symmetry leaves distinct, and misses further points near the edges by about 1 meV. The crystal's lattice planes lie up to 8.7 Å apart, so each k-point near a band edge was put on a line of 16 across the zone, at right angles to those planes. As a check, the sums were repeated with lines of half as many, and with a Fourier series that is smoother from one line to the next, each time with other random shifts. That changes the given tables of Seebeck coefficients and conductivities by 3% or less, with a coefficient's size taken as at least 86 μV/K and at most 500.", "The values without an axis are for grains of all orientations side by side. In so low a symmetry the axes are the conductivity's principal ones, which are found anew at each doping and temperature. It can conduct under 5% as well along the third as it does at best, so the coefficient there is of little use.", "The highest power factor is sought among the dopings of 10¹⁷ to 10²¹ per cm³ that give the coefficient the carriers' own sign, and leave the Fermi level within 0.5 eV of the gap. At 300, 600 and 900 K it is still rising at one of those limits.", "The remaining notes are on the crystal's structure and ground state.", "Another structure of this formula, one from the Materials Project in space group C2/m, lies 38 meV per atom below the crystal."]}, "run_times": {"this_property": ["r²SCAN+SOC single point with band energies, 6 runs (22 atoms, 45 k-points): from 12 s (bands at 5 k-points) to 67 s (bands at 81 k-points) on 16 vCPUs, summing to 2.8 min.", "Gaussian-process model of a hybrid's correction to the bands, 3 runs: 2 to 3 s each on 4 vCPUs (AMD EPYC), summing to 7 s.", "HSE06+SOC single point with band energies, 2 runs (22 atoms, 18 k-points, light settings): 70 s (bands at 12 k-points) and 3.0 min (bands at 18 k-points) on 16 vCPUs (Intel Xeon).", "r²SCAN+SOC single point with band energies, 3 runs (22 atoms, 45 k-points, bands at 118 k-points): 48 to 71 s each on 16 vCPUs (Intel Xeon), summing to 3.0 min.", "BoltzTraP2, band interpolation and Boltzmann transport, 3 runs (22 atoms, 14 bands): from 33 s (293 irreducible k-points) to 44 s (545 irreducible k-points) on 4 vCPUs (Intel Xeon), summing to 2.0 min.", "BoltzTraP2, band interpolation and search for valleys (22 atoms, 14 bands, 197 irreducible k-points): 4 s on 4 vCPUs (Intel Xeon).", "Together these used 2.8 vCPU-hours."]}}